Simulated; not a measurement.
{"material": "V₂C on Si(110)", "family": "metallic compounds on silicon and germanium", "design": {"semiconductor": "Si", "face": "(110)", "contact": "V2C"}, "name": "V₂C on Si(110)", "semiconductor": "Si", "semiconductor_face": "(110)", "contact": "V2C", "contact_structure": "relaxed from COD 1533881", "contact_space_group": "Pbcn", "spin": "none, so any magnetic order is left out", "terminating_element": null, "segregated_element": null, "method": "Periodic cells of alternating semiconductor and contact, each with two interfaces and its own orientation of the contact, which takes the strain. The learned potential PET-MAD chose each cell's endings and arrangement. Our DFT code then relaxed all but the semiconductor's middle in r²SCAN (PAW, 480 eV). A barrier joins r²SCAN's Fermi level to the bulk's HSE06 band edges through the electrostatic potential in that middle, with spin–orbit coupling in the valence edge. It and the interface energy are means of the cell's two interfaces. The interface energy is against the bulk semiconductor and the strained contact, whose strain energy is the learned potential's, at the chemical potentials given, which are in the middle of any range that is left free, and against the pure element for any added atoms. That with no reservoir has each cell at the potentials that favour it least, of those that the two crystals allow. A relaxation has settled once its forces are under 0.12 eV/Å and the next step promises under 0.03 eV, or once they are under 0.35 eV/Å and two steps have gained under 0.03 eV.", "check_against_measurements": {"summary": "This method failed its comparison with measurements on such contacts. Against published barriers of 12 compound contacts on Si and Ge, half of them sputtered nitrides and most with one reading, it was 0.30 eV off (root mean square). The difference between two contacts was 0.36 eV off, which is worse than the 0.26 eV of predicting none, and had the right sign in only 7 of 18 pairs that differ by 0.2 eV or more. Three of the nitrides, including the worst miss, had an amorphous layer at the interface, which the calculation lacks, but it fails without them too. SiGe and interface energies are unchecked. So these values are this method's, and aren't known to be a real contact's.", "properties": {}}, "notes": ["every interface is clean and at 0 K; the search lets the outer 3 to 4 Å of each crystal mix, which for a reactive metal can take up most or all of the contact, as that may be only 11 Å thick", "the search is short and can miss the lowest arrangement, and the barriers have no image lowering or band bending", "the k-mesh is shifted to leave out the zone's centre, so states at a band's very edge aren't sampled; a negative barrier means that the Fermi level lies in the band, and its size is rough", "VASP supplied the band edges' small steps from the k-mesh to the true extrema, and the spin–orbit shift"], "electron_barrier_eV": 0.51, "hole_barrier_eV": 0.61, "hse06_band_gap_eV": 1.12, "interface_energy_J_per_m2": 1.4, "interface_energy_with_no_reservoir_J_per_m2": 1.97, "values_are": "means over the cells", "cells_without_a_result": 0, "barrier_standard_error_eV": 0.1, "barrier_standard_error_is": "from the 0.14 eV by which such a contact's cells usually scatter", "chemical_potentials_against_the_elements_eV": {"Si": 0.0, "V": -0.45, "C": -0.9}, "cells": [{"contact_face": "(100)", "contact_strains_percent": [2.5, -5.2], "area_angstrom2": 83.7, "formula": "C30Si101V75", "electron_barrier_eV": 0.48, "hole_barrier_eV": 0.64, "interface_energy_J_per_m2": 1.38, "depth_of_the_deepest_atom_whose_bonding_differs_from_the_bulks_angstrom": 4.5, "k_mesh": [6, 2, 1], "largest_force_eV_per_angstrom": 0.074, "relaxation_settled": true, "thickest_mixed_layer_angstrom": 1.5, "contact_atoms": 105, "contact_atoms_over_3.6_angstrom_from_the_semiconductors": 66, "structure_from_the_learned_potential": {"lattice_angstrom": [[0.0, 5.44, 0.0], [-15.386, 0.0, 0.0], [5.093, -0.794, 37.492]], "species": ["V", "V", "V", "V", "V", "V", "V", "V", "V", "V", "V", "V", "C", "C", "C", "C", "C", "C", "V", "V", "V", "V", "V", "V", "V", "V", "V", "V", "V", "V", "Si", "Si", "Si", "Si", "Si", "Si", "Si", "Si", "Si", "Si", "Si", "Si", "V", "Si", "Si", "Si", "Si", "Si", "Si", "Si", "Si", "Si", "Si", "Si", "Si", "Si", "Si", "Si", "Si", "Si", "Si", "Si", "Si", "Si", "Si", "Si", "Si", "Si", "Si", "Si", "Si", "Si", "Si", "Si", "Si", "Si", "Si", "Si", "Si", "Si", "Si", "Si", "Si", "Si", "Si", "Si", "Si", "Si", "Si", "Si", "Si", "Si", "Si", "Si", "Si", "Si", "Si", "Si", "Si", "Si", "Si", "Si", "Si", "Si", "Si", "Si", "Si", "Si", "Si", "Si", "Si", "Si", "Si", "Si", "Si", "Si", "Si", "Si", "Si", "Si", "Si", "Si", "Si", "Si", "V", "Si", "V", "Si", "Si", "Si", "Si", "Si", "Si", "Si", "V", "V", "V", "V", "V", "V", "V", "V", "V", "V", "V", "V", "C", "C", "C", "C", "C", "C", "V", "V", "V", "V", "V", "V", "V", "V", "V", "V", "V", "V", "C", "C", "C", "C", "C", "C", "V", "V", "V", "V", "V", "V", "V", "V", "V", "V", "V", "V", "C", "C", "C", "C", "C", "C", "V", "V", "V", "V", "V", "V", "V", "V", "V", "V", "V", "V", "C", "C", "C", "C", "C", "C"], "cartesian_positions_angstrom": [[-1.09, 5.132, -14.731], [-6.226, 5.151, -14.7], [-11.334, 5.023, -14.528], [-3.653, 3.788, -14.634], [-13.885, 3.737, -14.607], [-3.642, 1.086, -14.632], [-13.862, 1.05, -14.614], [-8.756, 1.083, -14.506], [-8.756, 3.823, -14.539], [-11.31, 2.319, -14.512], [-1.038, 2.452, -14.514], [-6.2, 2.484, -14.429], [-0.181, 0.965, -13.516], [-5.361, 0.968, -13.476], [-10.409, 0.95, -13.366], [-2.759, 2.449, -13.447], [-12.954, 2.39, -13.391], [-7.87, 2.459, -13.334], [-14.9, 4.76, -12.657], [-4.689, 4.785, -12.611], [-9.622, 5.243, -11.948], [-9.61, 2.488, -12.322], [-4.444, 2.232, -12.316], [-14.604, 2.169, -12.293], [-1.861, 1.008, -12.393], [-12.109, 0.911, -12.27], [-7.007, 0.984, -12.188], [-12.192, 3.6, -11.915], [-7.141, 3.656, -11.864], [-1.97, 3.711, -12.042], [-3.323, 5.272, -10.625], [-13.628, 5.223, -10.592], [-0.593, 5.24, -10.532], [-10.922, 2.017, -10.294], [-5.692, 5.162, -10.396], [-8.122, 5.061, -9.958], [-0.655, 2.357, -10.406], [-11.167, 5.026, -10.02], [-5.849, 2.187, -10.145], [-8.487, 2.013, -10.182], [-3.278, 2.376, -10.296], [-13.398, 2.147, -10.09], [-1.944, 3.923, -9.099], [-1.974, 0.984, -8.807], [-3.832, 4.049, -7.618], [-15.416, 4.04, -7.618], [-9.574, 2.705, -7.903], [-7.749, 4.18, -7.758], [-5.827, 2.819, -7.82], [-11.462, 4.137, -7.805], [-13.419, 2.814, -7.798], [-1.926, 2.656, -7.091], [-13.41, 1.403, -5.851], [-9.61, 1.408, -5.868], [-5.814, 1.421, -5.852], [-1.925, 1.118, -5.477], [-11.498, 0.012, -5.826], [-7.717, 0.034, -5.794], [-3.948, -0.01, -5.741], [0.094, -0.013, -5.746], [-11.539, 4.08, -3.846], [-7.693, 4.08, -3.846], [-3.846, 4.08, -3.846], [0.0, 4.08, -3.846], [-9.616, 2.72, -3.846], [-5.77, 2.72, -3.846], [-1.923, 2.72, -3.846], [-13.462, 2.72, -3.846], [-9.616, 1.36, -1.923], [-5.77, 1.36, -1.923], [-1.923, 1.36, -1.923], [-13.462, 1.36, -1.923], [-7.693, 0.0, -1.923], [-3.846, 0.0, -1.923], [0.0, 0.0, -1.923], [-11.539, 0.0, -1.923], [-7.693, 4.08, 0.0], [-3.846, 4.08, 0.0], [0.0, 4.08, 0.0], [-11.539, 4.08, 0.0], [-5.77, 2.72, 0.0], [-1.923, 2.72, 0.0], [-13.462, 2.72, 0.0], [-9.616, 2.72, 0.0], [-5.77, 1.36, 1.923], [-1.923, 1.36, 1.923], [-13.462, 1.36, 1.923], [-9.616, 1.36, 1.923], [-3.846, 0.0, 1.923], [0.0, 0.0, 1.923], [-11.539, 0.0, 1.923], [-7.693, 0.0, 1.923], [-3.846, 4.08, 3.846], [0.0, 4.08, 3.846], [-11.539, 4.08, 3.846], [-7.693, 4.08, 3.846], [-1.923, 2.72, 3.846], [-13.462, 2.72, 3.846], [-9.616, 2.72, 3.846], [-5.77, 2.72, 3.846], [-1.924, 1.353, 5.766], [-13.466, 1.347, 5.741], [-9.606, 1.37, 5.794], [-5.789, 1.356, 5.788], [-0.01, -0.001, 5.754], [-11.53, 0.012, 5.766], [-7.7, -0.021, 5.804], [-3.856, 0.004, 5.76], [-3.846, 4.019, 7.628], [-13.47, 2.751, 7.608], [-0.012, 4.071, 7.662], [-11.559, 4.086, 7.678], [-9.631, 2.747, 7.733], [-1.918, 2.695, 7.701], [-5.773, 2.71, 7.73], [-7.683, 4.096, 7.784], [-3.849, 5.359, 9.509], [-15.329, 0.04, 9.531], [-13.481, 1.482, 9.551], [-11.616, 0.005, 9.604], [-1.95, 1.294, 9.603], [-9.673, 1.411, 9.683], [-5.673, 1.388, 9.681], [-7.689, 0.096, 9.687], [-9.966, 4.984, 11.552], [-14.687, 4.45, 11.542], [-12.591, 2.543, 11.62], [-3.775, 4.374, 11.622], [-2.343, 2.186, 11.747], [-4.959, 2.256, 11.815], [-9.923, 2.294, 11.894], [-15.072, 2.174, 11.923], [-12.412, 5.08, 11.964], [-7.433, 4.932, 11.954], [-1.104, 4.293, 13.331], [-3.691, 0.524, 13.508], [-5.877, 4.08, 13.512], [-14.135, 0.504, 13.528], [-11.529, 1.375, 13.562], [-8.944, 0.494, 13.57], [-6.33, 1.466, 13.625], [-8.508, 3.293, 13.642], [-11.003, 3.992, 13.673], [-13.675, 3.248, 13.723], [-3.435, 3.234, 13.818], [-1.129, 1.754, 13.832], [-5.341, 0.18, 14.712], [-0.312, 0.124, 14.711], [-7.947, 1.683, 14.766], [-10.527, 0.193, 14.795], [-13.123, 1.626, 14.814], [-2.84, 1.648, 14.878], [-1.97, 0.15, 15.831], [-7.068, 0.206, 15.842], [-9.636, 1.642, 15.881], [-12.217, 0.197, 15.883], [-4.532, 1.554, 15.925], [-14.748, 4.232, 15.902], [-14.8, 1.478, 15.953], [-4.469, 4.309, 15.974], [-7.03, 2.947, 16.004], [-12.157, 2.918, 15.989], [-9.585, 4.36, 16.012], [-1.925, 2.917, 16.084], [-0.223, 2.9, 17.133], [-5.353, 2.923, 17.13], [-10.473, 2.945, 17.13], [-2.806, 4.345, 17.152], [-7.901, 4.355, 17.129], [-13.077, 4.313, 17.096], [-3.703, 2.992, 18.283], [-8.808, 2.997, 18.269], [-13.959, 2.984, 18.253], [-1.121, 4.287, 18.265], [-6.246, 4.289, 18.264], [-11.396, 4.281, 18.25], [-1.145, 1.554, 18.293], [-6.254, 1.559, 18.294], [-11.381, 1.546, 18.25], [-3.699, 0.28, 18.291], [-8.804, 0.294, 18.27], [-13.963, 0.261, 18.25], [-2.807, 1.624, 19.446], [-7.913, 1.628, 19.445], [-13.058, 1.613, 19.402], [-0.236, 0.211, 19.427], [-5.352, 0.204, 19.444], [-10.473, 0.199, 19.407], [-1.904, 0.278, 20.586], [-7.01, 0.257, 20.59], [-12.147, 0.274, 20.538], [-14.719, 1.552, 20.577], [-4.459, 1.551, 20.616], [-9.582, 1.543, 20.577], [-14.732, 4.268, 20.561], [-4.474, 4.268, 20.619], [-9.561, 4.27, 20.57], [-1.92, 2.993, 20.597], [-6.999, 2.974, 20.623], [-12.164, 2.983, 20.554], [-0.244, 2.926, 21.718], [-5.338, 2.906, 21.8], [-10.479, 2.929, 21.694], [-2.83, 4.369, 21.74], [-7.889, 4.324, 21.753], [-13.073, 4.36, 21.681]]}, "structure_relaxed_in_r2scan": {"lattice_angstrom": [[0.0, 5.44, 0.0], [-15.386, 0.0, 0.0], [5.081, -0.789, 37.419]], "species": ["V", "V", "V", "V", "V", "V", "V", "V", "V", "V", "V", "V", "C", "C", "C", "C", "C", "C", "V", "V", "V", "V", "V", "V", "V", "V", "V", "V", "V", "V", "Si", "Si", "Si", "Si", "Si", "Si", "Si", "Si", "Si", "Si", "Si", "Si", "V", "Si", "Si", "Si", "Si", "Si", "Si", "Si", "Si", "Si", "Si", "Si", "Si", "Si", "Si", "Si", "Si", "Si", "Si", "Si", "Si", "Si", "Si", "Si", "Si", "Si", "Si", "Si", "Si", "Si", "Si", "Si", "Si", "Si", "Si", "Si", "Si", "Si", "Si", "Si", "Si", "Si", "Si", "Si", "Si", "Si", "Si", "Si", "Si", "Si", "Si", "Si", "Si", "Si", "Si", "Si", "Si", "Si", "Si", "Si", "Si", "Si", "Si", "Si", "Si", "Si", "Si", "Si", "Si", "Si", "Si", "Si", "Si", "Si", "Si", "Si", "Si", "Si", "Si", "Si", "Si", "Si", "V", "Si", "V", "Si", "Si", "Si", "Si", "Si", "Si", "Si", "V", "V", "V", "V", "V", "V", "V", "V", "V", "V", "V", "V", "C", "C", "C", "C", "C", "C", "V", "V", "V", "V", "V", "V", "V", "V", "V", "V", "V", "V", "C", "C", "C", "C", "C", "C", "V", "V", "V", "V", "V", "V", "V", "V", "V", "V", "V", "V", "C", "C", "C", "C", "C", "C", "V", "V", "V", "V", "V", "V", "V", "V", "V", "V", "V", "V", "C", "C", "C", "C", "C", "C"], "cartesian_positions_angstrom": [[-1.11, 5.11, -14.658], [-6.242, 5.164, -14.64], [-11.367, 5.011, -14.453], [-3.655, 3.783, -14.611], [-13.907, 3.701, -14.596], [-3.66, 1.079, -14.616], [-13.888, 1.016, -14.579], [-8.758, 1.104, -14.473], [-8.775, 3.837, -14.502], [-11.318, 2.299, -14.514], [-1.061, 2.425, -14.523], [-6.212, 2.492, -14.441], [-0.2, 0.975, -13.479], [-5.363, 1.004, -13.444], [-10.416, 0.971, -13.34], [-2.773, 2.436, -13.445], [-12.962, 2.367, -13.393], [-7.87, 2.486, -13.318], [-14.889, 4.75, -12.632], [-4.691, 4.797, -12.581], [-9.615, 5.246, -11.97], [-9.631, 2.54, -12.308], [-4.464, 2.29, -12.313], [-14.597, 2.162, -12.281], [-1.878, 1.034, -12.348], [-12.116, 0.935, -12.193], [-7.013, 1.036, -12.147], [-12.165, 3.604, -11.95], [-7.115, 3.72, -11.895], [-1.962, 3.745, -12.062], [-3.304, 5.282, -10.586], [-13.618, 5.184, -10.562], [-0.589, 5.266, -10.501], [-10.905, 2.073, -10.258], [-5.677, 5.184, -10.346], [-8.142, 5.064, -9.962], [-0.656, 2.367, -10.406], [-11.146, 5.01, -10.031], [-5.825, 2.22, -10.157], [-8.435, 2.081, -10.205], [-3.231, 2.348, -10.319], [-13.401, 2.162, -10.106], [-1.936, 3.929, -9.092], [-1.952, 0.983, -8.73], [-3.835, 4.039, -7.606], [-15.417, 4.013, -7.6], [-9.596, 2.68, -7.909], [-7.764, 4.184, -7.761], [-5.831, 2.823, -7.82], [-11.468, 4.15, -7.805], [-13.415, 2.797, -7.797], [-1.934, 2.712, -7.022], [-13.408, 1.399, -5.843], [-9.616, 1.399, -5.856], [-5.82, 1.42, -5.852], [-1.925, 1.1, -5.481], [-11.504, 0.007, -5.814], [-7.718, 0.03, -5.789], [-3.952, -0.016, -5.746], [0.098, -0.023, -5.752], [-11.539, 4.08, -3.846], [-7.693, 4.08, -3.846], [-3.846, 4.08, -3.846], [0.0, 4.08, -3.846], [-9.616, 2.72, -3.846], [-5.77, 2.72, -3.846], [-1.923, 2.72, -3.846], [-13.462, 2.72, -3.846], [-9.616, 1.36, -1.923], [-5.77, 1.36, -1.923], [-1.923, 1.36, -1.923], [-13.462, 1.36, -1.923], [-7.693, 0.0, -1.923], [-3.846, 0.0, -1.923], [0.0, 0.0, -1.923], [-11.539, 0.0, -1.923], [-7.693, 4.08, 0.0], [-3.846, 4.08, 0.0], [0.0, 4.08, 0.0], [-11.539, 4.08, 0.0], [-5.77, 2.72, 0.0], [-1.923, 2.72, 0.0], [-13.462, 2.72, 0.0], [-9.616, 2.72, 0.0], [-5.77, 1.36, 1.923], [-1.923, 1.36, 1.923], [-13.462, 1.36, 1.923], [-9.616, 1.36, 1.923], [-3.846, 0.0, 1.923], [0.0, 0.0, 1.923], [-11.539, 0.0, 1.923], [-7.693, 0.0, 1.923], [-3.846, 4.08, 3.846], [0.0, 4.08, 3.846], [-11.539, 4.08, 3.846], [-7.693, 4.08, 3.846], [-1.923, 2.72, 3.846], [-13.462, 2.72, 3.846], [-9.616, 2.72, 3.846], [-5.77, 2.72, 3.846], [-1.912, 1.354, 5.771], [-13.457, 1.334, 5.737], [-9.584, 1.355, 5.789], [-5.78, 1.345, 5.791], [-0.001, -0.006, 5.753], [-11.512, 0.003, 5.767], [-7.686, -0.039, 5.811], [-3.842, 0.002, 5.76], [-3.83, 4.015, 7.626], [-13.446, 2.723, 7.606], [0.021, 4.071, 7.664], [-11.525, 4.035, 7.652], [-9.602, 2.707, 7.734], [-1.891, 2.702, 7.703], [-5.753, 2.692, 7.737], [-7.661, 4.077, 7.795], [-3.811, 5.35, 9.515], [-15.273, 0.064, 9.513], [-13.386, 1.467, 9.556], [-11.605, -0.077, 9.566], [-1.914, 1.312, 9.612], [-9.658, 1.351, 9.676], [-5.642, 1.39, 9.707], [-7.653, 0.057, 9.714], [-9.947, 4.978, 11.54], [-14.694, 4.482, 11.553], [-12.671, 2.631, 11.668], [-3.65, 4.426, 11.642], [-2.322, 2.129, 11.801], [-4.935, 2.257, 11.852], [-9.923, 2.27, 11.881], [-15.092, 2.234, 11.998], [-12.402, 5.187, 11.957], [-7.432, 4.847, 11.975], [-1.136, 4.358, 13.36], [-3.683, 0.563, 13.525], [-5.898, 4.032, 13.624], [-14.16, 0.513, 13.553], [-11.539, 1.408, 13.569], [-8.962, 0.49, 13.555], [-6.387, 1.467, 13.598], [-8.558, 3.28, 13.672], [-11.019, 3.993, 13.676], [-13.645, 3.302, 13.785], [-3.483, 3.275, 13.784], [-1.12, 1.856, 13.888], [-5.356, 0.233, 14.684], [-0.343, 0.19, 14.731], [-7.977, 1.686, 14.765], [-10.543, 0.198, 14.779], [-13.131, 1.632, 14.813], [-2.858, 1.715, 14.876], [-1.996, 0.229, 15.862], [-7.072, 0.234, 15.84], [-9.664, 1.648, 15.877], [-12.24, 0.181, 15.856], [-4.557, 1.646, 15.899], [-14.769, 4.289, 15.913], [-14.816, 1.533, 15.964], [-4.495, 4.383, 15.984], [-7.041, 2.957, 15.989], [-12.171, 2.914, 15.99], [-9.592, 4.373, 15.994], [-1.949, 2.978, 16.09], [-0.251, 2.957, 17.133], [-5.376, 2.988, 17.134], [-10.492, 2.972, 17.117], [-2.837, 4.389, 17.156], [-7.924, 4.354, 17.112], [-13.099, 4.309, 17.094], [-3.735, 3.035, 18.298], [-8.836, 3.002, 18.256], [-13.989, 3.0, 18.262], [-1.155, 4.332, 18.272], [-6.292, 4.317, 18.27], [-11.428, 4.294, 18.244], [-1.183, 1.602, 18.269], [-6.286, 1.591, 18.263], [-11.417, 1.565, 18.228], [-3.741, 0.319, 18.283], [-8.842, 0.295, 18.241], [-13.994, 0.276, 18.22], [-2.827, 1.64, 19.433], [-7.93, 1.617, 19.414], [-13.072, 1.604, 19.382], [-0.254, 0.268, 19.407], [-5.378, 0.259, 19.433], [-10.495, 0.229, 19.384], [-1.905, 0.304, 20.578], [-7.025, 0.265, 20.588], [-12.15, 0.28, 20.532], [-14.72, 1.586, 20.559], [-4.467, 1.596, 20.605], [-9.583, 1.56, 20.549], [-14.733, 4.3, 20.512], [-4.491, 4.32, 20.6], [-9.562, 4.291, 20.523], [-1.927, 3.024, 20.561], [-6.998, 2.977, 20.579], [-12.159, 2.992, 20.512], [-0.256, 2.977, 21.674], [-5.358, 2.948, 21.773], [-10.493, 2.956, 21.65], [-2.848, 4.384, 21.716], [-7.907, 4.3, 21.72], [-13.08, 4.349, 21.643]]}}, {"contact_face": "(001)", "contact_strains_percent": [6.6, -5.2], "area_angstrom2": 104.6, "formula": "C40Si129V94", "electron_barrier_eV": 0.54, "hole_barrier_eV": 0.57, "interface_energy_J_per_m2": 1.43, "rough_electron_barriers_at_the_semiconductors_upper_and_lower_faces_from_the_field_in_its_middle_eV": [0.61, 0.48], "k_mesh": [6, 2, 1], "largest_force_eV_per_angstrom": 0.035, "relaxation_settled": true, "thickest_mixed_layer_angstrom": 0.5, "contact_atoms": 134, "contact_atoms_over_3.6_angstrom_from_the_semiconductors": 81, "structure_from_the_learned_potential": {"lattice_angstrom": [[0.0, 5.44, 0.0], [-19.232, 0.0, 0.0], [1.862, 0.1, 38.254]], "species": ["V", "V", "V", "V", "V", "V", "V", "V", "V", "V", "V", "V", "V", "V", "V", "V", "C", "C", "C", "C", "C", "C", "C", "C", "V", "V", "V", "V", "V", "V", "V", "V", "V", "V", "V", "V", "V", "V", "V", "V", "Si", "Si", "Si", "Si", "Si", "Si", "Si", "Si", "Si", "Si", "Si", "Si", "Si", "Si", "Si", "Si", "Si", "Si", "Si", "Si", "Si", "Si", "Si", "Si", "Si", "Si", "Si", "Si", "Si", "Si", "Si", "Si", "Si", "Si", "Si", "Si", "Si", "Si", "Si", "Si", "Si", "Si", "Si", "Si", "Si", "Si", "Si", "Si", "Si", "Si", "Si", "Si", "Si", "Si", "Si", "Si", "Si", "Si", "Si", "Si", "Si", "Si", "Si", "Si", "Si", "Si", "Si", "Si", "Si", "Si", "Si", "Si", "Si", "Si", "Si", "Si", "Si", "Si", "Si", "Si", "Si", "Si", "Si", "Si", "Si", "Si", "Si", "Si", "Si", "Si", "Si", "Si", "Si", "Si", "Si", "Si", "Si", "Si", "Si", "Si", "Si", "Si", "Si", "Si", "Si", "Si", "Si", "Si", "Si", "Si", "Si", "Si", "Si", "Si", "Si", "Si", "Si", "Si", "Si", "Si", "Si", "Si", "Si", "Si", "Si", "Si", "Si", "V", "V", "V", "V", "V", "V", "Si", "Si", "V", "V", "V", "V", "V", "V", "V", "V", "C", "C", "C", "C", "C", "C", "C", "C", "V", "V", "V", "V", "V", "V", "V", "V", "V", "V", "V", "V", "V", "V", "V", "V", "C", "C", "C", "C", "C", "C", "C", "C", "V", "V", "V", "V", "V", "V", "V", "V", "V", "V", "V", "V", "V", "V", "V", "V", "C", "C", "C", "C", "C", "C", "C", "C", "V", "V", "V", "V", "V", "V", "V", "V", "V", "V", "V", "V", "V", "V", "V", "V", "C", "C", "C", "C", "C", "C", "C", "C"], "cartesian_positions_angstrom": [[-9.215, 4.515, -15.75], [-13.992, 4.492, -15.755], [-4.041, 1.871, -15.712], [-8.907, 1.788, -15.735], [-13.689, 1.771, -15.75], [-18.774, 4.517, -15.709], [-18.469, 1.802, -15.715], [-4.4, 4.584, -15.693], [-1.549, 2.981, -14.758], [-11.697, 0.177, -14.794], [-6.939, 0.214, -14.759], [-16.501, 0.155, -14.739], [-15.949, 2.863, -14.738], [-11.157, 2.851, -14.746], [-6.343, 2.932, -14.673], [-2.113, 0.236, -14.643], [-0.605, 4.538, -13.995], [-15.041, 4.449, -14.023], [-10.294, 4.462, -14.017], [-7.842, 1.781, -14.005], [-12.62, 1.722, -14.014], [-3.011, 1.906, -13.951], [-5.448, 4.594, -13.952], [-17.37, 1.737, -13.962], [-13.414, 3.434, -13.466], [-8.695, 3.442, -13.423], [-4.673, 0.935, -13.39], [-18.278, 3.414, -13.396], [-14.232, 0.714, -13.399], [-18.986, 0.772, -13.346], [-9.393, 0.685, -13.349], [-3.847, 3.623, -13.275], [-6.655, 4.565, -12.364], [-1.856, 1.891, -12.255], [-11.165, 4.361, -12.187], [-15.742, 4.247, -12.173], [-1.135, 4.338, -12.084], [-12.098, 1.428, -12.108], [-16.632, 1.474, -12.07], [-7.376, 1.51, -12.07], [-3.235, 0.031, -11.757], [-5.322, 2.587, -11.592], [-9.882, 2.348, -11.529], [-17.99, 4.92, -11.471], [-14.415, 2.327, -11.48], [-13.463, 4.765, -11.372], [-8.917, 4.714, -11.337], [-18.899, 2.364, -11.277], [-3.206, 3.352, -10.788], [-15.404, 0.036, -9.945], [-11.318, 0.018, -9.879], [-1.917, 1.3, -9.736], [-5.667, 1.304, -9.633], [-17.55, 1.39, -9.596], [-13.369, 1.356, -9.616], [-7.606, 5.419, -9.551], [-0.097, 5.226, -9.512], [-9.435, 1.434, -9.437], [-3.795, 5.336, -9.381], [-15.427, 4.16, -7.871], [-11.546, 4.183, -7.826], [-1.906, 2.619, -7.708], [-13.468, 2.81, -7.764], [-5.766, 2.657, -7.678], [-17.291, 2.724, -7.683], [-7.637, 4.068, -7.633], [-9.619, 2.834, -7.621], [-0.016, 3.973, -7.587], [-3.824, 3.963, -7.537], [-13.468, 1.415, -5.82], [-9.627, 1.382, -5.765], [-5.766, 1.341, -5.743], [-1.918, 1.324, -5.756], [-17.279, 1.348, -5.772], [-11.556, 0.023, -5.816], [-7.693, 0.021, -5.746], [-3.846, -0.01, -5.721], [0.012, -0.005, -5.752], [-15.365, -0.014, -5.834], [-11.539, 4.08, -3.846], [-7.693, 4.08, -3.846], [-3.846, 4.08, -3.846], [0.0, 4.08, -3.846], [-15.386, 4.08, -3.846], [-9.616, 2.72, -3.846], [-5.77, 2.72, -3.846], [-1.923, 2.72, -3.846], [-17.309, 2.72, -3.846], [-13.462, 2.72, -3.846], [-9.616, 1.36, -1.923], [-5.77, 1.36, -1.923], [-1.923, 1.36, -1.923], [-17.309, 1.36, -1.923], [-13.462, 1.36, -1.923], [-7.693, 0.0, -1.923], [-3.846, 0.0, -1.923], [-19.232, 0.0, -1.923], [-15.386, 0.0, -1.923], [-11.539, 0.0, -1.923], [-7.693, 4.08, 0.0], [-3.846, 4.08, 0.0], [0.0, 4.08, 0.0], [-15.386, 4.08, 0.0], [-11.539, 4.08, 0.0], [-5.77, 2.72, 0.0], [-1.923, 2.72, 0.0], [-17.309, 2.72, 0.0], [-13.462, 2.72, 0.0], [-9.616, 2.72, 0.0], [-5.77, 1.36, 1.923], [-1.923, 1.36, 1.923], [-17.309, 1.36, 1.923], [-13.462, 1.36, 1.923], [-9.616, 1.36, 1.923], [-3.846, 0.0, 1.923], [-19.232, 0.0, 1.923], [-15.386, 0.0, 1.923], [-11.539, 0.0, 1.923], [-7.693, 0.0, 1.923], [-3.846, 4.08, 3.846], [0.0, 4.08, 3.846], [-15.386, 4.08, 3.846], [-11.539, 4.08, 3.846], [-7.693, 4.08, 3.846], [-1.923, 2.72, 3.846], [-17.309, 2.72, 3.846], [-13.462, 2.72, 3.846], [-9.616, 2.72, 3.846], [-5.77, 2.72, 3.846], [-1.932, 1.324, 5.772], [-17.318, 1.329, 5.752], [-13.448, 1.381, 5.767], [-9.604, 1.419, 5.812], [-5.796, 1.338, 5.753], [-0.016, -0.032, 5.745], [-15.386, 0.013, 5.747], [-11.513, 0.035, 5.811], [-7.718, -0.012, 5.831], [-3.852, -0.011, 5.749], [-0.061, 3.926, 7.561], [-3.825, 3.965, 7.579], [-13.428, 2.853, 7.611], [-5.788, 2.744, 7.623], [-15.432, 4.069, 7.64], [-9.605, 2.801, 7.758], [-17.334, 2.666, 7.684], [-1.963, 2.568, 7.766], [-11.51, 4.194, 7.818], [-7.659, 4.156, 7.863], [-0.083, 5.268, 9.412], [-13.536, 1.499, 9.453], [-3.851, 5.272, 9.469], [-15.397, 0.078, 9.477], [-5.581, 1.441, 9.522], [-9.606, 1.367, 9.634], [-17.429, 1.258, 9.592], [-1.963, 1.249, 9.811], [-11.713, 5.439, 9.902], [-7.548, 0.038, 9.913], [-18.947, 1.918, 11.265], [-5.213, 4.616, 11.285], [-4.293, 2.286, 11.356], [-0.637, 4.173, 11.379], [-14.474, 4.76, 11.426], [-9.78, 4.953, 11.475], [-8.967, 2.603, 11.507], [-13.541, 2.456, 11.575], [-11.323, 1.544, 12.237], [-2.894, 4.433, 12.254], [-2.023, 2.051, 12.271], [-7.449, 4.465, 12.33], [-12.127, 4.494, 12.337], [-16.85, 1.816, 12.598], [-6.987, 1.742, 12.693], [-16.795, 4.594, 12.787], [-19.121, 0.388, 13.236], [-4.712, 0.656, 13.288], [-18.964, 3.105, 13.378], [-14.137, 0.772, 13.399], [-5.073, 3.397, 13.44], [-14.682, 3.463, 13.494], [-9.232, 0.8, 13.52], [-9.917, 3.522, 13.557], [-1.1, 1.817, 14.078], [-13.176, 4.582, 14.11], [-3.568, 4.59, 14.095], [-10.808, 1.852, 14.135], [-15.644, 1.857, 14.173], [-8.337, 4.561, 14.178], [-5.899, 1.835, 14.3], [-18.058, 4.594, 14.318], [-12.222, 3.02, 14.898], [-11.792, 0.325, 14.918], [-7.38, 3.018, 14.95], [-2.398, 3.173, 14.93], [-2.289, 0.462, 14.935], [-6.973, 0.316, 14.984], [-16.694, 0.429, 15.043], [-16.873, 3.19, 15.086], [0.015, 1.732, 15.799], [-4.669, 4.488, 15.801], [-14.471, 1.816, 15.844], [-14.285, 4.562, 15.858], [-9.701, 1.843, 15.859], [-0.004, 4.425, 15.893], [-9.462, 4.569, 15.88], [-4.731, 1.744, 15.887], [-1.193, 0.402, 16.659], [-5.93, 0.336, 16.702], [-10.792, 0.362, 16.679], [-15.59, 0.374, 16.71], [-18.01, 3.069, 16.726], [-3.499, 3.124, 16.655], [-8.374, 3.072, 16.697], [-13.187, 3.091, 16.677], [-16.76, 1.735, 17.582], [-2.3, 1.783, 17.552], [-7.124, 1.713, 17.538], [-11.967, 1.717, 17.529], [-16.831, 4.463, 17.582], [-2.398, 4.501, 17.556], [-7.183, 4.427, 17.548], [-12.001, 4.432, 17.535], [-0.011, 0.434, 18.339], [-4.796, 0.438, 18.35], [-9.609, 0.432, 18.324], [-14.418, 0.439, 18.34], [-19.153, 3.164, 18.366], [-4.704, 3.147, 18.325], [-9.541, 3.151, 18.332], [-14.355, 3.159, 18.329], [-18.017, 4.557, 19.242], [-3.57, 4.549, 19.224], [-8.378, 4.541, 19.197], [-13.191, 4.532, 19.198], [-1.144, 1.83, 19.232], [-5.94, 1.831, 19.211], [-10.772, 1.813, 19.191], [-15.568, 1.828, 19.227], [-16.767, 0.465, 20.08], [-2.34, 0.474, 20.09], [-7.149, 0.462, 20.048], [-11.957, 0.442, 20.044], [-16.806, 3.187, 20.08], [-2.378, 3.195, 20.086], [-7.188, 3.174, 20.054], [-12.006, 3.158, 20.047], [-19.199, 4.436, 20.906], [-4.766, 4.43, 20.871], [-9.573, 4.408, 20.842], [-14.378, 4.412, 20.861], [0.048, 1.713, 20.888], [-4.763, 1.714, 20.889], [-9.579, 1.691, 20.852], [-14.379, 1.691, 20.868], [-1.154, 0.406, 21.768], [-5.991, 0.37, 21.7], [-10.782, 0.346, 21.686], [-15.573, 0.364, 21.72], [-17.966, 3.097, 21.73], [-3.568, 3.124, 21.755], [-8.379, 3.082, 21.695], [-13.175, 3.073, 21.702]]}, "structure_relaxed_in_r2scan": {"lattice_angstrom": [[0.0, 5.44, 0.0], [-19.232, 0.0, 0.0], [1.916, 0.207, 38.239]], "species": ["V", "V", "V", "V", "V", "V", "V", "V", "V", "V", "V", "V", "V", "V", "V", "V", "C", "C", "C", "C", "C", "C", "C", "C", "V", "V", "V", "V", "V", "V", "V", "V", "V", "V", "V", "V", "V", "V", "V", "V", "Si", "Si", "Si", "Si", "Si", "Si", "Si", "Si", "Si", "Si", "Si", "Si", "Si", "Si", "Si", "Si", "Si", "Si", "Si", "Si", "Si", "Si", "Si", "Si", "Si", "Si", "Si", "Si", "Si", "Si", "Si", "Si", "Si", "Si", "Si", "Si", "Si", "Si", "Si", "Si", "Si", "Si", "Si", "Si", "Si", "Si", "Si", "Si", "Si", "Si", "Si", "Si", "Si", "Si", "Si", "Si", "Si", "Si", "Si", "Si", "Si", "Si", "Si", "Si", "Si", "Si", "Si", "Si", "Si", "Si", "Si", "Si", "Si", "Si", "Si", "Si", "Si", "Si", "Si", "Si", "Si", "Si", "Si", "Si", "Si", "Si", "Si", "Si", "Si", "Si", "Si", "Si", "Si", "Si", "Si", "Si", "Si", "Si", "Si", "Si", "Si", "Si", "Si", "Si", "Si", "Si", "Si", "Si", "Si", "Si", "Si", "Si", "Si", "Si", "Si", "Si", "Si", "Si", "Si", "Si", "Si", "Si", "Si", "Si", "Si", "Si", "Si", "V", "V", "V", "V", "V", "V", "Si", "Si", "V", "V", "V", "V", "V", "V", "V", "V", "C", "C", "C", "C", "C", "C", "C", "C", "V", "V", "V", "V", "V", "V", "V", "V", "V", "V", "V", "V", "V", "V", "V", "V", "C", "C", "C", "C", "C", "C", "C", "C", "V", "V", "V", "V", "V", "V", "V", "V", "V", "V", "V", "V", "V", "V", "V", "V", "C", "C", "C", "C", "C", "C", "C", "C", "V", "V", "V", "V", "V", "V", "V", "V", "V", "V", "V", "V", "V", "V", "V", "V", "C", "C", "C", "C", "C", "C", "C", "C"], "cartesian_positions_angstrom": [[-9.246, 4.404, -15.737], [-14.008, 4.369, -15.733], [-4.08, 1.754, -15.652], [-8.959, 1.678, -15.71], [-13.74, 1.653, -15.725], [-18.788, 4.399, -15.688], [-18.503, 1.689, -15.694], [-4.421, 4.475, -15.642], [-1.577, 2.917, -14.726], [-11.721, 0.111, -14.791], [-6.954, 0.157, -14.738], [-16.509, 0.099, -14.75], [-15.98, 2.794, -14.749], [-11.2, 2.791, -14.732], [-6.4, 2.882, -14.66], [-2.11, 0.172, -14.613], [-0.6, 4.468, -13.991], [-15.081, 4.382, -14.01], [-10.334, 4.409, -13.996], [-7.874, 1.718, -13.994], [-12.646, 1.637, -14.011], [-3.015, 1.842, -13.909], [-5.5, 4.535, -13.911], [-17.384, 1.659, -13.954], [-13.461, 3.337, -13.47], [-8.748, 3.38, -13.392], [-4.695, 0.894, -13.38], [-18.242, 3.357, -13.397], [-14.256, 0.629, -13.362], [-18.963, 0.681, -13.278], [-9.421, 0.634, -13.34], [-3.874, 3.569, -13.277], [-6.744, 4.508, -12.362], [-1.85, 1.816, -12.226], [-11.222, 4.306, -12.176], [-15.805, 4.209, -12.17], [-1.143, 4.275, -12.111], [-12.124, 1.339, -12.095], [-16.585, 1.367, -12.077], [-7.45, 1.503, -12.047], [-3.232, -0.027, -11.749], [-5.348, 2.563, -11.58], [-9.952, 2.283, -11.497], [-18.024, 4.797, -11.403], [-14.449, 2.267, -11.433], [-13.51, 4.673, -11.391], [-8.971, 4.665, -11.334], [-18.889, 2.298, -11.285], [-3.172, 3.311, -10.785], [-15.433, 0.064, -9.984], [-11.27, 0.031, -9.898], [-1.925, 1.252, -9.698], [-5.658, 1.268, -9.632], [-17.567, 1.418, -9.569], [-13.35, 1.312, -9.611], [-7.598, 5.36, -9.567], [-0.099, 5.227, -9.479], [-9.386, 1.414, -9.414], [-3.802, 5.299, -9.379], [-15.442, 4.183, -7.889], [-11.55, 4.186, -7.848], [-1.904, 2.594, -7.698], [-13.477, 2.812, -7.796], [-5.783, 2.624, -7.677], [-17.288, 2.731, -7.662], [-7.636, 4.056, -7.618], [-9.62, 2.831, -7.618], [-0.018, 3.965, -7.565], [-3.832, 3.926, -7.537], [-13.475, 1.429, -5.827], [-9.634, 1.376, -5.764], [-5.764, 1.326, -5.735], [-1.92, 1.309, -5.746], [-17.273, 1.345, -5.762], [-11.564, 0.025, -5.833], [-7.693, 0.021, -5.747], [-3.847, -0.029, -5.73], [0.016, -0.004, -5.747], [-15.36, -0.012, -5.841], [-11.539, 4.08, -3.846], [-7.693, 4.08, -3.846], [-3.846, 4.08, -3.846], [0.0, 4.08, -3.846], [-15.386, 4.08, -3.846], [-9.616, 2.72, -3.846], [-5.77, 2.72, -3.846], [-1.923, 2.72, -3.846], [-17.309, 2.72, -3.846], [-13.462, 2.72, -3.846], [-9.616, 1.36, -1.923], [-5.77, 1.36, -1.923], [-1.923, 1.36, -1.923], [-17.309, 1.36, -1.923], [-13.462, 1.36, -1.923], [-7.693, 0.0, -1.923], [-3.846, 0.0, -1.923], [-19.232, 0.0, -1.923], [-15.386, 0.0, -1.923], [-11.539, 0.0, -1.923], [-7.693, 4.08, 0.0], [-3.846, 4.08, 0.0], [0.0, 4.08, 0.0], [-15.386, 4.08, 0.0], [-11.539, 4.08, 0.0], [-5.77, 2.72, 0.0], [-1.923, 2.72, 0.0], [-17.309, 2.72, 0.0], [-13.462, 2.72, 0.0], [-9.616, 2.72, 0.0], [-5.77, 1.36, 1.923], [-1.923, 1.36, 1.923], [-17.309, 1.36, 1.923], [-13.462, 1.36, 1.923], [-9.616, 1.36, 1.923], [-3.846, 0.0, 1.923], [-19.232, 0.0, 1.923], [-15.386, 0.0, 1.923], [-11.539, 0.0, 1.923], [-7.693, 0.0, 1.923], [-3.846, 4.08, 3.846], [0.0, 4.08, 3.846], [-15.386, 4.08, 3.846], [-11.539, 4.08, 3.846], [-7.693, 4.08, 3.846], [-1.923, 2.72, 3.846], [-17.309, 2.72, 3.846], [-13.462, 2.72, 3.846], [-9.616, 2.72, 3.846], [-5.77, 2.72, 3.846], [-1.932, 1.325, 5.766], [-17.318, 1.335, 5.757], [-13.448, 1.384, 5.77], [-9.605, 1.419, 5.803], [-5.802, 1.342, 5.752], [-0.014, -0.03, 5.748], [-15.389, 0.017, 5.754], [-11.513, 0.037, 5.816], [-7.719, -0.008, 5.826], [-3.854, -0.001, 5.746], [-0.056, 3.929, 7.568], [-3.827, 3.985, 7.58], [-13.425, 2.867, 7.605], [-5.79, 2.757, 7.618], [-15.43, 4.084, 7.655], [-9.606, 2.8, 7.746], [-17.326, 2.665, 7.692], [-1.968, 2.574, 7.754], [-11.5, 4.208, 7.826], [-7.667, 4.171, 7.856], [-0.102, 5.272, 9.423], [-13.525, 1.512, 9.448], [-3.869, 5.283, 9.482], [-15.379, 0.085, 9.505], [-5.608, 1.455, 9.522], [-9.628, 1.378, 9.631], [-17.441, 1.266, 9.602], [-1.97, 1.269, 9.786], [-11.716, 5.445, 9.926], [-7.565, 0.044, 9.918], [-18.956, 1.906, 11.287], [-5.212, 4.617, 11.312], [-4.3, 2.266, 11.347], [-0.654, 4.218, 11.426], [-14.396, 4.734, 11.427], [-9.762, 4.917, 11.495], [-8.968, 2.564, 11.526], [-13.467, 2.448, 11.57], [-11.276, 1.547, 12.272], [-2.912, 4.322, 12.272], [-2.071, 1.98, 12.275], [-7.439, 4.408, 12.313], [-12.066, 4.484, 12.354], [-16.906, 1.815, 12.688], [-6.963, 1.719, 12.686], [-16.84, 4.539, 12.797], [-19.048, 0.391, 13.279], [-4.632, 0.648, 13.302], [-19.005, 3.116, 13.406], [-14.1, 0.81, 13.43], [-5.028, 3.376, 13.456], [-14.689, 3.447, 13.462], [-9.19, 0.785, 13.527], [-9.887, 3.522, 13.591], [-1.096, 1.756, 14.092], [-13.175, 4.575, 14.1], [-3.526, 4.57, 14.136], [-10.779, 1.837, 14.152], [-15.635, 1.84, 14.19], [-8.29, 4.558, 14.173], [-5.868, 1.808, 14.297], [-18.033, 4.549, 14.349], [-12.191, 3.034, 14.913], [-11.786, 0.319, 14.916], [-7.349, 3.01, 14.947], [-2.366, 3.129, 14.945], [-2.272, 0.431, 14.99], [-6.934, 0.301, 14.995], [-16.714, 0.424, 15.064], [-16.842, 3.166, 15.129], [0.035, 1.725, 15.796], [-4.643, 4.454, 15.816], [-14.458, 1.772, 15.83], [-14.285, 4.532, 15.849], [-9.672, 1.815, 15.86], [0.022, 4.412, 15.913], [-9.436, 4.529, 15.874], [-4.725, 1.721, 15.897], [-1.165, 0.388, 16.693], [-5.902, 0.297, 16.716], [-10.778, 0.325, 16.668], [-15.588, 0.345, 16.718], [-18.006, 3.05, 16.756], [-3.474, 3.09, 16.678], [-8.334, 3.032, 16.699], [-13.168, 3.054, 16.663], [-16.764, 1.697, 17.604], [-2.312, 1.724, 17.599], [-7.108, 1.664, 17.559], [-11.96, 1.665, 17.53], [-16.813, 4.426, 17.612], [-2.341, 4.439, 17.596], [-7.148, 4.373, 17.561], [-11.978, 4.386, 17.531], [0.031, 0.405, 18.353], [-4.761, 0.379, 18.361], [-9.572, 0.374, 18.304], [-14.388, 0.386, 18.332], [-19.154, 3.122, 18.386], [-4.686, 3.1, 18.344], [-9.53, 3.093, 18.326], [-14.342, 3.102, 18.308], [-18.003, 4.501, 19.261], [-3.539, 4.492, 19.249], [-8.356, 4.478, 19.195], [-13.167, 4.47, 19.188], [-1.131, 1.769, 19.264], [-5.919, 1.769, 19.222], [-10.753, 1.743, 19.182], [-15.543, 1.77, 19.228], [-16.757, 0.414, 20.096], [-2.339, 0.424, 20.138], [-7.147, 0.408, 20.066], [-11.952, 0.392, 20.054], [-16.77, 3.13, 20.095], [-2.341, 3.147, 20.135], [-7.155, 3.122, 20.071], [-11.962, 3.109, 20.048], [-19.186, 4.407, 20.918], [-4.761, 4.395, 20.892], [-9.571, 4.374, 20.828], [-14.374, 4.376, 20.844], [0.086, 1.675, 20.907], [-4.732, 1.682, 20.895], [-9.542, 1.657, 20.839], [-14.338, 1.655, 20.853], [-1.124, 0.398, 21.8], [-5.97, 0.366, 21.714], [-10.759, 0.338, 21.685], [-15.542, 0.356, 21.72], [-17.948, 3.088, 21.743], [-3.548, 3.113, 21.783], [-8.377, 3.077, 21.697], [-13.156, 3.068, 21.688]]}}], "notes_on_the_results": {"notes": ["the search could add or remove atoms at the chemical potentials given, as if from a reservoir, and the interface energy includes what that gained; had the two crystals been their only source, with pure elements left over, the same cells would give 1.97 J/m², or less if those elements reacted in turn"]}, "run_times": ["structure search with the learned potential PET-MAD, 6 runs (206 to 290 atoms): 959 to 1,761 s each on 16 vCPUs (AMD EPYC, Intel Xeon).", "r²SCAN relaxation in our DFT code (206 atoms): 572 s on 16 vCPUs (AMD EPYC).", "r²SCAN single point in our DFT code (206 atoms): 1,816 s on 16 vCPUs (AMD EPYC).", "r²SCAN relaxation in our DFT code (263 atoms): 561 s on 60 vCPUs (AMD EPYC).", "r²SCAN single point in our DFT code (263 atoms): 159 s on 60 vCPUs (AMD EPYC)."]}